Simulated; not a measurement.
{"formula": "SrSiP2", "space_group": "I-42d", "property": "Bader charges", "method": {"name": "r²SCAN, with Bader's analysis of the density", "program": "our DFT code", "known_error": "In our tests on over 100 crystals, our DFT code's and VASP's mean charges of an element differed by 0.01 e in the median, and by about 0.3 e at most, in perchlorates, where our DFT code's match a calculation with all the electrons."}, "notes": ["A Bader charge is not an oxidation state: in a salt it's usually smaller, and in an alloy it also counts how the atoms share the space.", "Our own script averages the atoms' charges, and gives any maximum of the density on a bond between two like atoms of a non-metal or metalloid to those atoms.", "The remaining notes are on the crystal's structure and ground state.", "The gap in r²SCAN is typically 20 to 30% too narrow, by our tests."], "values": {"mean_charges_e": {"Sr": 1.47, "Si": 2.05, "P": -1.76}, "mean_basin_volumes_Å3": {"Sr": 19.7, "Si": 9.2, "P": 31.6}}, "structure": {"cell": {"a": 6.85, "c": 7.84}, "sites": [["Sr", "4a", 0, 0, 0], ["Si", "4b", 0, 0, 0.5], ["P", "8d", 0.3424, 0.25, 0.125]], "relaxed_in": "r²SCAN", "starting_structure": "a calculated one from the Alexandria database"}, "ground_state": {"method": "r²SCAN", "program": "our DFT code", "energy_above_hull_meV_per_atom": 15, "magnetic_order": "none"}, "notes_on_the_results": {"notes": ["The remaining notes are on the crystal's structure and ground state.", "The crystal lies 15 meV per atom above another structure of this formula, one from Alexandria in space group C2/c."]}, "run_times": {"this_property": ["Our DFT code, r²SCAN single point with Bader charges (8 atoms, 192 k-points): 11 s on 4 vCPUs (AMD EPYC)."]}}